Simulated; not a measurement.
{"formula": "V5Ru6Ir", "space_group": "Immm", "property": "Mössbauer parameters", "of": {"nucleus": "99Ru"}, "method": {"name": "r²SCAN", "program": "dft", "known_error": "In our tests its isomer shifts missed 11 measured ones by 0.06 mm/s on average, of a range of 1.9."}, "notes": ["The parameters are for atoms at rest. Velocities are for the γ ray of 89.4 keV. The coupling is eQVzz, for the excited level's tabulated quadrupole moment Q of +231 mb (Stone, IAEA, INDC(NDS)-0833, 2021). A site's number counts its element's sites in the structure's order.", "The isomer shift is against Ru metal, from the density at the nucleus by a straight line that is fitted to the measured shifts of 11 sites. Four of those are complex ions, which we calculated in salts of our own choice. We haven't compared this nucleus's calculated couplings with measured ones.", "Spin–orbit coupling is left out, which can move the gradients at and beside Ir. In our tests it moved some heavy elements' by next to nothing, and Bi's in Bi₂Se₃ by over half."], "values": {"sites": {"Ru1": {"isomer_shift_mm_per_s": 0.01, "quadrupole_coupling_mm_per_s": 0.19, "Vzz_1e21_V_per_m2": 2.47, "asymmetry": 0.29, "Vzz_axis": "along c"}, "Ru2": {"isomer_shift_mm_per_s": 0.05, "quadrupole_coupling_mm_per_s": -0.19, "Vzz_1e21_V_per_m2": -2.43, "asymmetry": 0.62, "Vzz_axis": "along its bonds to Ir and V"}}, "mean_isomer_shift_mm_per_s": 0.03}, "structure": {"cell": {"a": 4.046, "b": 6.618, "c": 12.105}, "sites": [["V", "2a", 0, 0, 0], ["V", "4i", 0, 0, 0.3586], ["V", "4j", 0.5, 0, 0.1867], ["Ru", "4h", 0, 0.2848, 0.5], ["Ru", "8l", 0, 0.227, 0.1686], ["Ir", "2d", 0.5, 0, 0.5]], "relaxed_in": "r²SCAN", "starting_structure": "a calculated one from the Alexandria database"}, "ground_state": {"method": "r²SCAN", "program": "dft", "energy_above_hull_meV_per_atom": 60, "magnetic_order": "none"}, "notes_on_the_results": {"notes": ["By Löwdin's projections, Ru1's d orbitals hold 7.34 electrons, and dxy + dx²−y² − (dxz + dyz)/2 − dz² is −0.01, with z along the axis of Vzz; Ru2's d orbitals hold 7.33 electrons, and dxy + dx²−y² − (dxz + dyz)/2 − dz² is 0.00, with z along the axis of Vzz. These counts move charge from anions to cations, so they compare only between sites with like neighbours, and to about 0.03 electron. A positive imbalance makes Vzz more positive, but uneven p orbitals, which aren't counted, often outweigh it."]}, "run_times": {"this_property": ["r²SCAN single point with electric field gradients (12 atoms, 1,152 k-points): 43 s on 16 vCPUs (Intel Xeon).", "r²SCAN single point with electric field gradients (12 atoms, 540 k-points): 1.7 min on 4 vCPUs (Intel Xeon).", "r²SCAN single point (12 atoms, 540 k-points): 1.8 min on 4 vCPUs (Intel Xeon).", "Together these used 25 vCPU-minutes."]}}